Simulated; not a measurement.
{"formula": "AgAuS2", "space_group": "P2_1/c", "property": "electric field gradients and quadrupole couplings", "method": {"name": "r²SCAN", "program": "dft", "known_error": "These runs use's own PAW data, which differ from the ground state's."}, "notes": ["The gradients are for atoms at rest. Vzz is the tensor's principal value of largest size. A coupling is the size of eQVzz/h, for the isotope's tabulated quadrupole moment Q (Stone, IAEA, INDC(NDS)-0833, 2021). A site's number counts its element's sites in the structure's order.", "Spin–orbit coupling is left out, which can move the gradients at and beside Au. In our tests it moved some heavy elements' by next to nothing, and Bi's in Bi₂Se₃ by over half.", "The remaining notes are on the crystal's structure and ground state.", "r²SCAN puts Cu's and Ag's filled d levels too high, so such a compound's gap is typically 0.6 to 1.1 eV too narrow, and can close."], "structure": {"cell": {"a": 6.17, "b": 8.838, "c": 6.444, "beta": 109.27}, "sites": [["Ag", "4e", 0.2166, 0.1134, -0.0016], ["Au", "4e", 0.2803, 0.6333, 0.979], ["S", "4e", 0.0589, 0.6955, 0.2105], ["S", "4e", 0.4965, 0.0467, 0.7359]], "relaxed_in": "r²SCAN", "starting_structure": "a guess, made by putting other elements into another crystal's structure, and relaxing or resizing it with learned potentials"}, "values": {"sites": {"Ag": {"Vzz_1e21_V_per_m2": -16.5, "asymmetry": 0.28}, "Au": {"Vzz_1e21_V_per_m2": 25.0, "asymmetry": 0.29, "Vzz_axis": "at 88° to its shortest bond (to S)", "isotope": "197Au", "quadrupole_coupling_size_MHz": 331, "highest_NQR_line_MHz": 168}, "S1": {"Vzz_1e21_V_per_m2": -10.8, "asymmetry": 0.78, "isotope": "33S", "quadrupole_coupling_size_MHz": 18.1, "highest_NQR_line_MHz": 9.95}, "S2": {"Vzz_1e21_V_per_m2": -11.5, "asymmetry": 0.22, "isotope": "33S", "quadrupole_coupling_size_MHz": 19.2, "highest_NQR_line_MHz": 9.69}}}, "ground_state": {"method": "r²SCAN", "program": "dft", "energy_above_hull_meV_per_atom": 0, "magnetic_order": "none"}, "notes_on_the_results": {"notes": ["By Löwdin's projections in the DFT code, Au's d orbitals hold 9.38 electrons, and dxy + dx²−y² − (dxz + dyz)/2 − dz² is −0.43, with z along the axis of Vzz. These counts move charge from anions to cations, so they compare only between sites with like neighbours, and to about 0.03 electron. A positive imbalance makes Vzz more positive, but uneven p orbitals, which aren't counted, often outweigh it.", "The gradient at Au is less sure than the known error says. Those of linear gold(I) were 11 to 38% too small, and those of square-planar gold(III) up to 1.9 mm/s off, most of all where the measured one is near zero."]}, "run_times": {"this_property": ["r²SCAN single point with electric field gradients (16 atoms, 120 k-points): 53 s on 4 vCPUs (Intel Xeon).", "r²SCAN single point (16 atoms, 120 k-points): 14 s on 16 vCPUs (AMD EPYC).", "Together these used 7.3 vCPU-minutes."]}}